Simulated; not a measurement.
{"material": "amorphous Si₅₇Al₂₃B₁₂Ba₈ oxynitride with 48% N", "nominal_atomic_percent": {"Al": 9.55, "B": 4.98, "Ba": 3.32, "N": 28.06, "O": 30.4, "Si": 23.68}, "how_its_cells_were_made": "The learned potential PET-MAD-S 1.6 cooled 6 melts of about 103 atoms (starting temperature 4000 to 4400 K) at 110 to 120 K/ps, with its pressure corrected to DFT's, to 45% of their starting temperature, and then to 300 K in a few ps. VASP, in r²SCAN+rVV10 without spin, then relaxed each glass's atoms and volume at 0 K. Springs kept the hot anions from pairing. So fast a quench leaves more disorder than a real glass has, and the composition may really crystallise or unmix.", "caution": "Some of these results are doubtful; see the notes after them.", "cell": "Number 1 of 6. One cell's values scatter about the glass's.", "atoms_in_the_cell": {"Al": 9, "B": 5, "Ba": 3, "N": 28, "O": 30, "Si": 24}, "structure": {"method": "A learned potential's quench, last relaxed in r²SCAN+rVV10 by our DFT code.", "cubic_cell_side_angstrom": 10.843, "positions_angstrom": {"Al": [[0.6, 6.54, 0.29], [8.98, 7.91, 9.25], [8.83, 3.66, 1.72], [7.3, 6.26, 7.16], [5.65, 10.67, 6.5], [2.84, 8.76, 6.64], [2.99, 0.98, 10.82], [1.55, 2.57, 2.32], [0.29, 0.04, 0.71]], "B": [[0.09, 6.49, 8.44], [5.64, 0.4, 3.82], [6.82, 8.02, 3.02], [2.05, 3.92, 10.81], [1.36, 0.78, 5.91]], "Ba": [[1.19, 3.75, 7.34], [5.57, 8.8, 9.49], [6.62, 5.04, 3.57]], "N": [[4.22, 6.32, 9.64], [2.07, 7.71, 0.01], [5.6, 7.77, 3.54], [2.09, 1.33, 6.82], [0.42, 0.44, 4.99], [5.59, 6.31, 6.24], [3.66, 8.01, 5.17], [7.18, 10.67, 7.6], [5.33, 3.93, 1.37], [9.07, 0.64, 4.01], [4.9, 1.52, 6.98], [10.3, 7.35, 1.49], [4.36, 1.26, 1.18], [6.37, 1.24, 4.79], [7.93, 4.51, 0.18], [10.44, 4.62, 5.55], [9.3, 9.38, 6.18], [6.32, 9.06, 5.88], [6.51, 0.13, 2.66], [10.02, 6.29, 9.61], [2.35, 2.68, 0.65], [4.47, 9.38, 0.96], [0.08, 2.85, 3.37], [7.68, 7.86, 7.98], [3.15, 3.29, 3.04], [8.1, 7.89, 2.61], [10.51, 6.93, 7.11], [9.39, 5.04, 2.85]], "O": [[8.17, 8.35, 10.74], [0.74, 0.82, 2.28], [3.68, 6.08, 3.06], [1.2, 4.86, 0.44], [3.94, 10.15, 6.96], [10.18, 7.1, 4.35], [1.16, 9.2, 6.58], [5.56, 3.94, 9.51], [10.29, 8.97, 8.71], [0.16, 1.08, 10.11], [4.39, 10.78, 3.58], [7.35, 2.52, 7.0], [1.43, 6.28, 8.72], [5.54, 3.79, 5.55], [7.76, 2.72, 2.82], [8.2, 6.16, 5.67], [2.0, 10.34, 0.53], [3.38, 0.75, 9.16], [9.74, 10.0, 1.19], [2.66, 8.47, 2.59], [7.91, 5.1, 8.35], [3.97, 4.44, 7.57], [3.12, 8.21, 8.26], [2.76, 4.03, 9.62], [9.55, 2.37, 0.83], [3.19, 4.92, 5.28], [9.98, 3.61, 9.38], [8.47, 1.55, 9.29], [9.46, 1.13, 6.83], [1.25, 5.17, 3.46]], "Si": [[8.09, 1.25, 7.74], [4.93, 10.7, 1.9], [4.55, 4.97, 6.18], [9.66, 0.09, 5.57], [7.57, 1.24, 3.44], [5.35, 7.79, 5.39], [4.16, 4.76, 9.17], [2.76, 7.13, 9.4], [10.59, 8.68, 7.13], [7.7, 9.17, 6.9], [9.58, 6.74, 2.88], [9.77, 2.11, 10.1], [10.67, 4.41, 3.92], [9.09, 8.53, 1.22], [10.63, 1.22, 3.58], [3.51, 0.83, 7.57], [6.29, 4.12, 0.08], [9.84, 6.17, 5.71], [4.03, 2.87, 1.62], [8.91, 4.88, 9.58], [3.74, 7.67, 3.5], [2.81, 4.83, 3.67], [6.0, 2.34, 6.12], [2.83, 8.9, 0.99]]}}, "density": {"method": "The volume that VASP's r²SCAN+rVV10 gave after the learned potential's quench.", "known_error": "It was 4% from the measured density (root mean square) in 45 oxide glasses and dense films.", "g_per_cm3": 2.94}, "thermal_conductivity": {"method": "Calculated by the harmonic theory of Allen and Feldman, in r²SCAN+rVV10 without spin, by our plane-wave PAW DFT code. That relaxed the cell's atoms again at its volume, to 0.003 eV/Å, and found its force constants by perturbation theory, at 500 eV and Γ. They were interpolated to 4×4×4 wavevectors, with the long-ranged forces of the Born charges. A mode's diffusivity sums its couplings to the others by the heat flux, and we gave that sum's delta function a Gaussian's standard deviation of 1.6 meV, which is four spacings of the lower half of the modes. The modes have Bose–Einstein statistics, and the structure is frozen at every temperature. Anharmonicity, the long free paths of sound waves, any electrons' heat and a film's interfaces are left out.", "known_error": "It usually reads low, and it failed its check on films. For about 55 bulk oxide glasses at room temperature, it gave a median 0.8 of the measured value, and 0.65 to 1.1 for eight in ten. About a quarter of those were measured as diffusivities, which we multiplied by our own heat capacities. For 19 oxide and nitride films the median was 0.8 too, but that range was 0.5 to 1.6, and it predicted the changes between one laboratory's films no better than assuming none. In–Zn and In–Ga–Zn oxides read 0.45 to 0.75, and no oxide of Hf or Zr could be checked. Other temperatures are nearly unchecked, and the cold values can be much lower still, as Si₃N₄'s was at 100 K.", "at_300_k_w_per_m_k": 0.968, "along_x_y_and_z_at_300_k_w_per_m_k": [1.02, 0.842, 1.04], "by_temperature_w_per_m_k": {"100 K": 0.401, "150 K": 0.61, "200 K": 0.766, "250 K": 0.881, "300 K": 0.968, "400 K": 1.09, "500 K": 1.16, "600 K": 1.2}}, "dielectric_response": {"method": "Perturbation theory in r²SCAN+rVV10 by our DFT code, on a shifted 2×2×2 mesh, with the ions' part from the harmonic modes at Γ. One soft mode can dominate that part in a cell.", "known_error": "These weren't themselves checked against measurements. In 356 oxide cells both constants were a median 2% above those of a method in VASP, whose static constant erred by about 25% against measured oxides. That one was 1.6 to 1.8 times too high for five of nine films with much La or Zr, and only 0.4 to 0.6 of the four highest measured constants, those of Nb₂O₅, SrTa₂O₆, LaLuO₃ and a bismuth borate.", "electronic_dielectric_constant": 3.09, "static_dielectric_constant": 6.96, "mean_born_charges_e": {"Al": 2.74, "B": 1.91, "Ba": 2.66, "N": -2.19, "O": -1.86, "Si": 3.13}}, "notes_on_the_results": {"caution": ["In this cell, as last relaxed in r²SCAN+rVV10 by our DFT code, boron has only two neighbours within 2 Å at 2 of 5 sites. The learned potential's fast quench often leaves such atoms, which a real glass needn't have. In r²SCAN+rVV10, cells with them typically have a harmonic mode at 1,800 to 2,100 cm⁻¹, which cells without them lack."]}, "run_times": ["r²SCAN+rVV10 relaxation, perturbation theory with a field and Allen–Feldman sums in our DFT code (99 atoms): 366 s on 16 vCPUs (AMD EPYC)."]}